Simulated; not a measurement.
{"material": "amorphous SiO₂/largely crystalline HfO₂ with an oxide layer of 75% Rb and 25% Ta", "family": "dipole layers between amorphous silica and largely crystalline hafnia", "design": {"dopant": "Ta", "codopant": "Rb", "share": 75}, "added_cations_1e14_per_cm2": {"Rb": 5.44, "Ta": 1.81}, "method": "Learned potentials made this structure. NEP89 quenched the two films, and PET-MAD relaxed them, and then, with every mass set to 25 u, melted the middle of the stack at 5000 K, held it at 3200 K for 4.5 ps, cooled it to 1400 K in 9 ps and then to 100 K, and relaxed it. r²SCAN at 500 eV (PAW, Γ point, dipole correction) then relaxed it for up to 12 steps, towards 0.12 eV/Å. Atoms tagged 0 stayed where the potentials put them, and those tagged 2 moved as one body. The undoped stacks' and crystalline oxides' values were calculated beforehand in the DFT code, with the same PAW files. A threshold shift is the vacuum step of a blank, which is the same stack with a layer of HfO₂, less this stack's.", "check_against_measurements": "This method missed its check: for six elements, differences between mean shifts were 0.32 V off, where 0.25 was allowed and predicting no change gives 0.44. That supports a large change's direction, and not its size. The other quantities are unchecked. No measured shift was compared for Rb.", "limits": "There is no silicon channel, gate metal or fixed charge, and the layer was put at the interface by hand. The potentials have no explicit long-range electrostatics. PET-MAD's energies favour large dipoles more than r²SCAN's do, so it probably exaggerates differences between layers. The slab's free faces can set its gap. The melt's height is fixed by an assumed volume for each oxide, which the added thickness mostly repeats.", "note": "This is one small glass. Its step scatters from glass to glass by 0.6 to 1.2 V, depending on the layer, so only the mean of many is a prediction. A state's shares are as the DFT code divides it among the atoms, and another division would give other shares.", "zero_of_the_shifts": "The blank only adds HfO₂ to HfO₂, which should shift nothing, yet its vacuum step lies 0.26 ± 0.05 V from that of the stack with no layer, for an unknown cause. So the zero of these shifts is unsure by about that much, and those from the blank were mostly more negative than the measured ones.", "threshold_shift_of_all_cells_V": {"mean": -1.514, "standard_error": 0.102, "cells": 122, "mean_from_the_stack_with_no_layer": -1.242}, "r2SCAN": {"vacuum_step_hafnia_less_silica_eV": -0.703, "slab_gap_eV": 3.578, "highest_filled_state_shares": {"O": 0.92, "Si": 0.0, "Hf": 0.06, "Rb": 0.02, "Ta": 0.0}, "lowest_empty_state_shares": {"O": 0.42, "Si": 0.07, "Hf": 0.02, "Rb": 0.04, "Ta": 0.45}, "threshold_shift_V": -0.324, "largest_force_left_eV_per_angstrom": 0.046, "dopants": {"Rb": {"effective_coordination_number": 4.77, "oxygen_bond_angstrom": 2.856, "share_of_its_oxygens_on_Si": 0.25, "share_of_its_oxygens_on_Hf": 0.6}, "Ta": {"effective_coordination_number": 4.23, "oxygen_bond_angstrom": 1.875, "share_of_its_oxygens_on_Si": 0.38, "share_of_its_oxygens_on_Hf": 0.25}}, "Si_O_Si_bridges": 46, "oxygens_on_one_Si": 4, "O_O_bonds": 0}, "structure_from_the_learned_potentials": {"cell_angstrom": [10.5, 10.5, 30.0], "elements": "O Si O Si O O O O O O Si O Si O O O O Si O Si O O O Si O O Si O O O O Si Si Si O O Si O Si O O O O O O O Si Si Si O Si O Si Si O Si O O O O Si O Si Si O O O O O O Si O O Hf O O O O O O O Hf O O Hf O O Hf Hf Hf Hf O O O O O Hf O O O O O Hf O Hf Hf Hf O Hf O Hf Hf O O O Hf O Hf Hf O O O O Hf O O O O O O Hf O O Hf O O Hf O O Hf Hf O O O O O Rb Rb Ta Rb Rb Rb O O Rb O Ta O O O", "tags": "1000110001011011010110111001100111110001110011100010011110000100000001001121121222111222111222112121122121211221121121122122122221122211211222111111111111111111", "positions_angstrom": [[1.515, 3.105, 10.522], [8.499, 0.38, 6.7], [6.005, 5.307, 8.292], [9.253, 5.872, 7.235], [5.422, 2.005, 14.629], [7.037, 3.617, 10.109], [2.183, 1.842, 8.481], [8.112, 10.235, 8.143], [0.698, 2.908, 6.56], [6.13, 9.274, 10.042], [9.8, 2.844, 7.407], [9.899, 5.924, 11.176], [0.996, 1.895, 9.558], [5.594, 0.103, 7.674], [2.986, 4.126, 12.394], [8.752, 1.927, 11.601], [1.512, 9.627, 8.149], [5.75, 9.068, 11.648], [10.091, 1.973, 8.744], [9.058, 6.92, 10.152], [4.403, 4.281, 10.088], [7.318, 10.379, 5.688], [6.891, 1.124, 9.842], [4.024, 5.045, 11.488], [6.11, 10.292, 12.654], [7.854, 5.862, 6.402], [1.434, 7.113, 6.386], [9.965, 10.232, 12.641], [2.728, 8.526, 10.055], [1.994, 0.681, 6.12], [9.397, 4.352, 7.774], [10.34, 8.703, 12.133], [10.189, 1.182, 11.917], [2.097, 2.786, 12.009], [9.683, 7.656, 13.182], [4.161, 8.878, 11.997], [5.011, 2.874, 6.485], [5.503, 6.865, 6.185], [4.252, 7.87, 6.192], [7.506, 6.533, 10.507], [1.465, 8.444, 12.248], [0.593, 0.737, 10.625], [9.069, 6.907, 8.498], [4.816, 9.271, 5.477], [9.638, 8.392, 10.668], [3.2, 6.446, 11.473], [6.838, 6.292, 11.976], [2.5, 8.381, 8.541], [2.096, 2.129, 6.876], [8.59, 2.023, 6.678], [2.869, 8.028, 11.55], [5.71, 4.23, 5.904], [5.738, 3.947, 9.168], [9.597, 6.01, 12.833], [7.958, 5.69, 12.98], [7.229, 2.217, 10.96], [10.455, 5.201, 13.847], [1.685, 7.072, 8.005], [0.053, 6.23, 6.267], [9.991, 10.393, 6.394], [1.025, 9.971, 6.619], [5.486, 5.395, 12.128], [6.66, 10.376, 8.855], [6.28, 5.552, 6.691], [3.852, 8.416, 7.659], [5.303, 1.534, 5.603], [3.381, 3.003, 6.451], [5.571, 2.79, 8.03], [1.128, 8.597, 5.791], [0.696, 2.215, 12.769], [5.718, 0.02, 6.05], [2.946, 6.941, 5.7], [1.108, 2.578, 20.375], [8.066, 9.329, 18.984], [6.451, 9.229, 22.704], [4.648, 5.719, 20.544], [8.223, 8.594, 17.261], [6.448, 3.982, 22.705], [8.218, 5.283, 20.91], [8.201, 3.656, 24.516], [8.2, 8.908, 24.516], [4.698, 5.097, 22.998], [0.837, 7.798, 19.806], [1.264, 0.075, 20.815], [9.927, 1.377, 20.321], [9.949, 9.23, 22.7], [1.207, 1.214, 24.463], [8.199, 10.345, 22.99], [1.139, 3.966, 18.66], [2.985, 1.731, 20.404], [8.24, 3.94, 19.27], [9.952, 1.256, 22.509], [4.701, 1.214, 24.463], [2.947, 3.984, 22.706], [6.558, 2.902, 18.777], [9.986, 10.299, 18.905], [4.701, 10.344, 22.991], [4.764, 0.106, 20.825], [1.198, 3.654, 24.523], [1.745, 9.353, 16.907], [6.731, 5.436, 18.829], [6.45, 6.507, 22.514], [2.949, 7.76, 24.095], [9.852, 5.287, 18.802], [2.949, 2.507, 24.09], [4.892, 4.173, 18.856], [9.95, 2.51, 24.091], [3.016, 0.436, 18.814], [1.426, 9.564, 19.005], [1.195, 8.907, 24.517], [1.2, 5.095, 22.998], [9.974, 6.482, 20.403], [6.525, 0.238, 18.755], [2.952, 1.26, 22.503], [8.175, 0.098, 20.851], [2.726, 6.593, 20.217], [4.695, 3.654, 24.519], [6.606, 6.634, 20.376], [4.734, 9.677, 18.987], [9.953, 3.979, 22.704], [8.193, 1.217, 24.46], [1.174, 5.385, 20.923], [1.206, 6.467, 24.467], [1.198, 10.346, 22.99], [8.406, 7.759, 20.247], [2.954, 6.51, 22.511], [2.948, 9.235, 22.708], [9.949, 6.506, 22.513], [8.202, 6.466, 24.469], [9.689, 2.666, 18.685], [6.477, 1.529, 20.4], [6.448, 1.257, 22.504], [4.701, 8.904, 24.516], [6.451, 7.758, 24.095], [3.233, 8.4, 19.476], [4.707, 4.486, 17.042], [9.95, 7.762, 24.092], [3.364, 7.622, 15.041], [6.074, 8.232, 19.364], [6.448, 2.509, 24.088], [8.202, 5.096, 22.996], [4.7, 6.464, 24.473], [8.222, 2.618, 20.771], [3.071, 3.165, 18.944], [6.064, 2.278, 12.061], [3.664, 0.006, 14.405], [7.204, 10.366, 15.539], [9.625, 3.063, 15.214], [3.272, 9.242, 15.755], [2.651, 5.075, 15.11], [10.372, 7.114, 16.262], [6.106, 6.689, 16.283], [4.726, 9.385, 16.92], [6.464, 7.814, 12.38], [3.394, 2.092, 16.47], [2.396, 5.654, 18.594], [4.856, 1.182, 13.179], [3.223, 1.647, 12.219], [4.805, 2.68, 20.65], [1.137, 3.605, 16.832]]}, "structure_after_r2SCAN": {"cell_angstrom": [10.5, 10.5, 30.0], "elements": "O Si O Si O O O O O O Si O Si O O O O Si O Si O O O Si O O Si O O O O Si Si Si O O Si O Si O O O O O O O Si Si Si O Si O Si Si O Si O O O O Si O Si Si O O O O O O Si O O Hf O O O O O O O Hf O O Hf O O Hf Hf Hf Hf O O O O O Hf O O O O O Hf O Hf Hf Hf O Hf O Hf Hf O O O Hf O Hf Hf O O O O Hf O O O O O O Hf O O Hf O O Hf O O Hf Hf O O O O O Rb Rb Ta Rb Rb Rb O O Rb O Ta O O O", "tags": "1000110001011011010110111001100111110001110011100010011110000100000001001121121222111222111222112121122121211221121121122122122221122211211222111111111111111111", "positions_angstrom": [[1.472, 3.134, 10.507], [8.499, 0.38, 6.7], [6.005, 5.307, 8.292], [9.253, 5.872, 7.235], [5.419, 2.097, 14.487], [7.084, 3.631, 10.049], [2.183, 1.842, 8.481], [8.112, 10.235, 8.143], [0.698, 2.908, 6.56], [6.147, 9.264, 10.02], [9.8, 2.844, 7.407], [9.907, 5.896, 11.13], [0.996, 1.902, 9.553], [5.594, 0.103, 7.674], [3.01, 4.116, 12.379], [8.807, 1.91, 11.551], [1.512, 9.627, 8.149], [5.789, 9.055, 11.632], [10.091, 1.973, 8.744], [9.066, 6.913, 10.142], [4.412, 4.258, 10.086], [7.318, 10.379, 5.688], [6.906, 1.13, 9.82], [4.031, 5.044, 11.47], [6.137, 10.315, 12.584], [7.854, 5.862, 6.402], [1.434, 7.113, 6.386], [9.998, 10.206, 12.618], [2.735, 8.551, 10.05], [1.994, 0.681, 6.12], [9.397, 4.352, 7.774], [10.366, 8.672, 12.12], [10.233, 1.155, 11.894], [2.111, 2.789, 11.967], [9.71, 7.609, 13.149], [4.215, 8.796, 11.975], [5.011, 2.874, 6.485], [5.503, 6.865, 6.185], [4.252, 7.87, 6.192], [7.512, 6.536, 10.485], [1.49, 8.416, 12.239], [0.637, 0.72, 10.602], [9.069, 6.907, 8.498], [4.816, 9.271, 5.477], [9.663, 8.378, 10.654], [3.175, 6.418, 11.393], [6.864, 6.299, 11.962], [2.5, 8.381, 8.541], [2.096, 2.129, 6.876], [8.59, 2.023, 6.678], [2.891, 8.004, 11.529], [5.71, 4.23, 5.904], [5.738, 3.947, 9.168], [9.624, 5.963, 12.787], [7.982, 5.663, 12.943], [7.296, 2.237, 10.904], [10.508, 5.14, 13.764], [1.685, 7.072, 8.005], [0.053, 6.23, 6.267], [9.991, 10.393, 6.394], [1.025, 9.971, 6.619], [5.484, 5.441, 12.102], [6.66, 10.376, 8.855], [6.28, 5.552, 6.691], [3.852, 8.416, 7.659], [5.303, 1.534, 5.603], [3.381, 3.003, 6.451], [5.571, 2.79, 8.03], [1.128, 8.597, 5.791], [0.75, 2.171, 12.752], [5.718, 0.02, 6.05], [2.946, 6.941, 5.7], [1.446, 2.718, 20.157], [8.393, 9.487, 18.747], [6.799, 9.394, 22.475], [5.002, 5.87, 20.319], [8.541, 8.777, 17.013], [6.797, 4.148, 22.477], [8.562, 5.443, 20.683], [8.55, 3.821, 24.288], [8.549, 9.073, 24.288], [5.047, 5.262, 22.77], [1.195, 7.936, 19.625], [1.606, 0.229, 20.602], [10.262, 1.525, 20.099], [10.298, 9.396, 22.472], [1.556, 1.379, 24.235], [8.548, 10.51, 22.762], [1.484, 4.132, 18.502], [3.335, 1.869, 20.187], [8.58, 4.092, 19.06], [10.301, 1.421, 22.281], [5.05, 1.379, 24.234], [3.295, 4.149, 22.477], [6.91, 3.05, 18.559], [10.323, 10.447, 18.699], [5.05, 10.509, 22.763], [5.104, 0.262, 20.587], [1.546, 3.819, 24.295], [1.972, 9.405, 16.744], [7.083, 5.594, 18.596], [6.798, 6.672, 22.285], [3.298, 7.925, 23.867], [10.198, 5.446, 18.585], [3.298, 2.672, 23.862], [5.24, 4.315, 18.638], [10.299, 2.675, 23.863], [3.341, 0.569, 18.593], [1.754, 9.693, 18.827], [1.544, 9.072, 24.289], [1.548, 5.26, 22.77], [10.313, 6.636, 20.191], [6.848, 0.393, 18.503], [3.301, 1.426, 22.275], [8.504, 0.25, 20.613], [3.077, 6.745, 20.004], [5.044, 3.819, 24.291], [6.952, 6.788, 20.142], [5.068, 9.821, 18.759], [10.301, 4.144, 22.476], [8.541, 1.382, 24.232], [1.52, 5.52, 20.682], [1.554, 6.632, 24.239], [1.547, 10.512, 22.762], [8.755, 7.902, 19.974], [3.303, 6.675, 22.283], [3.297, 9.4, 22.48], [10.298, 6.671, 22.285], [8.55, 6.631, 24.24], [10.017, 2.811, 18.469], [6.819, 1.676, 20.172], [6.796, 1.422, 22.276], [5.05, 9.069, 24.288], [6.799, 7.923, 23.867], [3.582, 8.547, 19.27], [5.063, 4.576, 16.821], [10.299, 7.928, 23.864], [3.604, 7.676, 14.869], [6.414, 8.393, 19.151], [6.796, 2.674, 23.86], [8.55, 5.261, 22.768], [5.048, 6.629, 24.244], [8.566, 2.776, 20.559], [3.412, 3.314, 18.75], [6.134, 2.33, 11.995], [3.712, 0.055, 14.231], [7.388, 10.568, 15.366], [9.885, 3.032, 15.293], [3.482, 9.285, 15.599], [3.018, 5.144, 15.037], [10.641, 7.149, 16.098], [6.438, 6.832, 16.057], [4.985, 9.501, 16.692], [6.55, 7.834, 12.378], [3.56, 2.142, 16.34], [2.772, 5.809, 18.378], [4.889, 1.237, 13.052], [3.258, 1.659, 12.055], [5.159, 2.831, 20.424], [1.454, 3.752, 16.677]]}, "run_times": ["melt and quench of 2 cells with the learned potential PET-MAD, 64 runs (160 atoms): 2,483 to 6,581 s each on 4 vCPUs (AMD EPYC, Intel Xeon).", "r²SCAN relaxation, 122 runs (160 atoms): 119 to 1,539 s each on 16 vCPUs (AMD EPYC, Intel Xeon).", "HSE06 single point, 3 runs (160 atoms): 380 to 467 s each on 16 vCPUs (AMD EPYC)."]}